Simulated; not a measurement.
{"formula": "Hf3Ga3Al2", "space_group": "Cmcm", "property": "electric field gradients and quadrupole couplings", "method": {"name": "r²SCAN", "program": "dft", "known_error": "In our tests on 74 crystals, 83 quadrupole couplings of various elements lay typically 10% from the measured ones, and within 25% four times in five, though small ones can be far off."}, "notes": ["The gradients are for atoms at rest. Vzz is the tensor's principal value of largest size. A coupling is the size of eQVzz/h, for the isotope's tabulated quadrupole moment Q (Stone, IAEA, INDC(NDS)-0833, 2021). A site's number counts its element's sites in the structure's order.", "Spin–orbit coupling is left out, which can move the gradients at and beside Hf. In our tests it moved some heavy elements' by next to nothing, and Bi's in Bi₂Se₃ by over half."], "structure": {"cell": {"a": 3.952, "b": 10.363, "c": 13.693}, "sites": [["Hf", "4c", 0, 0.142, 0.25], ["Hf", "8f", 0, 0.4392, 0.1155], ["Ga", "4c", 0, 0.8705, 0.25], ["Ga", "8f", 0, 0.1093, 0.0386], ["Al", "8f", 0, 0.2777, 0.6066]], "relaxed_in": "r²SCAN", "starting_structure": "a calculated one from the Alexandria database"}, "values": {"sites": {"Hf1": {"Vzz_1e21_V_per_m2": 4.81, "asymmetry": 0.6, "isotope": "177Hf", "quadrupole_coupling_size_MHz": 392, "highest_NQR_line_MHz": 80.8}, "Hf2": {"Vzz_1e21_V_per_m2": -10.3, "asymmetry": 0.02, "isotope": "177Hf", "quadrupole_coupling_size_MHz": 840, "highest_NQR_line_MHz": 180}, "Ga1": {"Vzz_1e21_V_per_m2": -1.83, "asymmetry": 0.3, "isotope": "69Ga", "quadrupole_coupling_size_MHz": 7.56, "highest_NQR_line_MHz": 3.84}, "Ga2": {"Vzz_1e21_V_per_m2": 7.09, "asymmetry": 0.05, "isotope": "69Ga", "quadrupole_coupling_size_MHz": 29.3, "highest_NQR_line_MHz": 14.7}, "Al": {"Vzz_1e21_V_per_m2": 1.4, "asymmetry": 0.49, "Vzz_axis": "at 65° to its shortest bond (to Ga)", "isotope": "27Al", "quadrupole_coupling_size_MHz": 4.97, "highest_NQR_line_MHz": 1.43}}}, "ground_state": {"method": "r²SCAN", "program": "dft", "energy_above_hull_meV_per_atom": 29, "magnetic_order": "none"}, "notes_on_the_results": {"notes": ["By Löwdin's projections, Al's p orbital along the axis of Vzz holds 0.70 electrons, and the two across it 0.77 each on average. These counts move charge from anions to cations, so they compare only between sites with like neighbours, and to about 0.03 electron. In our tests an imbalance of under 0.2 electron followed the gradient poorly.", "At Hf1, Hf2, Ga1 and Ga2, a coarser mesh of k-points may change the gradient by up to a quarter, or by 0.04 × 10²¹ V/m² where it is small."]}, "run_times": {"this_property": ["r²SCAN single point with electric field gradients, 2 runs (16 atoms): 11 s (320 k-points) and 20 s (648 k-points) on 16 vCPUs (AMD EPYC).", "r²SCAN single point (16 atoms, 320 k-points): 15 s on 16 vCPUs (AMD EPYC).", "Together these used 12 vCPU-minutes."]}}